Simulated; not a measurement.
{"formula": "K2Zr6O13", "space_group": "C2/m", "property": "refractive index and optical absorption", "method": {"name": "r²SCAN by independent particles, moved to HSE06's gap, without excitons, local fields, phonons or spin–orbit coupling", "program": "dft", "known_error": "In our tests on 54 crystals with direct gaps over 1.2 eV, it missed the refractive index measured below the gap by 3% on average, while Abbe numbers were about a quarter too high, and absorption near the edge was often only half the measured."}, "notes": ["The onsets share the error of HSE06's gap. In our tests on 19 crystals other than halides to which it gave over 6 eV, HSE06 missed the measured gap, mostly an edge of absorption, by 0.65 eV on average, and was usually too narrow.", "Coordinates of k are in the reciprocal axes of the conventional cell.", "The remaining notes are on the crystal's structure and ground state.", "The gap in r²SCAN is typically 20 to 30% too narrow, by our tests."], "structure": {"cell": {"a": 16.778, "b": 3.995, "c": 9.901, "beta": 98.94}, "sites": [["K", "4i", 0.4577, 0, 0.251], ["Zr", "4i", 0.1137, 0, 0.0929], ["Zr", "4i", 0.1682, 0, 0.434], ["Zr", "4i", 0.2291, 0, 0.7729], ["O", "2a", 0, 0, 0], ["O", "4i", 0.0752, 0, 0.2884], ["O", "4i", 0.1333, 0, 0.6162], ["O", "4i", 0.1603, 0, 0.9121], ["O", "4i", 0.2368, 0, 0.2453], ["O", "4i", 0.2931, 0, 0.5729], ["O", "4i", 0.3525, 0, 0.8823]], "relaxed_in": "r²SCAN", "starting_structure": "a guess, made by putting other elements into another crystal's structure, and relaxing or resizing it with learned potentials"}, "values": {"refractive_index_at_long_wavelengths": 1.87, "electronic_permittivity": 3.51, "refractive_index_at_589_nm": 1.9, "refractive_index_at_589_nm_by_polarisation": {"along b": 1.87, "at 4° from a": 1.89, "nearly perpendicular to the ab plane": 1.95}, "birefringence_at_long_wavelengths": 0.078, "birefringence_at_589_nm": 0.084, "abbe_number": 40, "onset_of_direct_absorption_at_1_per_μm_eV": 6.15, "onset_above_band_gap_eV": 0.05, "onset_of_direct_absorption_at_10_per_μm_eV": 6.4, "direct_absorption_at_589_nm_per_μm": 0, "efficiency_of_an_ideal_solar_cell_0.5_μm_thick_by_direct_absorption_percent": 0.0}, "ground_state": {"method": "r²SCAN", "program": "dft", "energy_above_hull_meV_per_atom": 35, "magnetic_order": "none"}, "notes_on_the_results": {"notes": ["Every transition is moved up by 1.09 eV, which makes the least direct gap 6.14 eV, as in HSE06. The band gap in HSE06 is 6.10 eV, and without phonons nothing is absorbed between the two.", "The transition across r²SCAN's least direct gap, at the zone-boundary point k = (0.5, 0.5, −0.5), is weak: its Kane energy 2|p|²/m is 0.24 eV, as a mean over polarisations. The first transition at that point whose mean Kane energy is 1 eV or more lies 0.77 eV higher.", "The polarisations' onsets lie close together: their spread, from where one reaches 1 per μm to where all do, is 0.06 eV.", "Up to 13 eV, the mean ε₂, smoothed by 0.1 eV, has peaks of 5.3 at 7.8 eV and 4.7 at 10.4 eV."]}, "run_times": {"this_property": ["HSE06 single point with band energies (21 atoms, 25 k-points, bands at 6 k-points): 34 s on 16 vCPUs (AMD EPYC).", "r²SCAN single point with independent-particle optics (21 atoms, 60 k-points, 182 bands, k·p interpolation between the k-points): 96 s on 4 vCPUs (AMD EPYC).", "r²SCAN single point with independent-particle optics (21 atoms, 60 k-points, 1 k-point for the optics, 72 empty bands): 28 s on 4 vCPUs (AMD EPYC).", "Together these used 17 vCPU-minutes."]}}